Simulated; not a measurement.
{"formula": "Na4AgF5", "space_group": "Immm", "property": "doping limits", "method": {"name": "r²SCAN supercells of the charged native defects, at one k-point, corrected for their size, and set against HSE06's band edges", "program": "VASP 6.6.1, with our DFT code for the band edges and the permittivity, and pydefect 0.10.1 for the correction", "known_error": "Where two crystals' limits differed by 0.75 eV or more, the one with the lower value had reached the higher measured carrier density in 26 of 26 p-type pairs, mostly against three oxides, and 36 of 47 n-type ones, and in wide gaps the limits can be too hopeful by 0.7 eV or more."}, "notes": ["The limits are from vacancies of Na, Ag and F; interstitial Na, Ag and F; the antisites F on Na, F on Ag, Na on F and Ag on F. Net charges are in brackets, with any spin. With its electrons paired, each is taken at its usual charges, or, if it has none, at growing charges of both signs, up to one that is too great for it, and beyond 4 only as far as its ions' full charges lead. Unpaired electrons are tried where one of those states has a level for them. A listed state needn't be the defect's stable one anywhere in the gap, and at a high charge may include carriers that the host traps beside it. The supercell has 60 atoms, and its images lie 9.8 Å apart. There, at one mean-value k-point, away from Γ, VASP relaxed 97 defect structures with PBEsol, and then, with r²SCAN, each defect's best at each charge that it held. A relaxation stops, often at its first step in the second functional, once it is predicted to gain under 4 meV more in the first or 8 meV in the second, and that gain is counted. One that runs out of steps may have up to 50 meV left. The size correction (after Kumagai and Oba) uses a static permittivity of 5.4 to 6.7 by axis.", "A limit is the Fermi level at which the first of these native defects costs nothing, and says nothing of whether a dopant dissolves or is shallow. The growth may be as rich in F as the element is at 0 K, and isn't limited by the hot gas.", "The remaining notes are on the crystal's structure and ground state.", "r²SCAN puts Cu's and Ag's filled d levels too high, so such a compound's gap is typically 1 to 2 eV too narrow, and can close."], "caution": "Some of these results are doubtful; see the notes after them.", "values": {"host_band_gap_eV": 3.68, "p_type_limit_above_valence_band_eV": null, "n_type_limit_below_conduction_band_eV": 2.44, "growth_for_these_limits": "the best for each doping", "are_only_lower_bounds": true}, "structure": {"cell": {"a": 3.266, "b": 4.675, "c": 16.746}, "sites": [["Na", "4i", 0, 0, 0.2043], ["Na", "4i", 0, 0, 0.3977], ["Ag", "2a", 0, 0, 0], ["F", "2d", 0.5, 0, 0.5], ["F", "4j", 0.5, 0, 0.1116], ["F", "4j", 0.5, 0, 0.3012]], "relaxed_in": "r²SCAN", "starting_structure": "a calculated one, made by putting other elements into a structure from the Materials Project or the Crystallography Open Database and relaxing it with the learned potential PET-OMat"}, "ground_state": {"method": "r²SCAN", "program": "our DFT code", "energy_above_hull_meV_per_atom": 15, "magnetic_order": "none"}, "notes_on_the_results": {"notes": ["Aligned by the mean electrostatic potential, HSE06's valence-band top lies 1.03 eV below r²SCAN's, and its conduction-band bottom 0.46 eV above r²SCAN's, whose gap is 2.19 eV with the supercell's settings. The chemical potentials are bounded by the crystal's competing phases, calculated in our DFT code with r²SCAN at 0 K. Any lower form of its own formula is ignored. These energies put the crystal 15 meV per atom above its competing phases of other formulas, which is within the functional's error, so it is taken as level with them, which narrows the chemical potentials' range or fixes them.", "p-type limit: not settled, since a calculation gave no energy for interstitial F (+), which might pin first. The structures that did settle put it at −0.90 eV or more, counted from the valence-band top into the gap. Only with the Fermi level at that value would the F vacancy (+) cost nothing. This is with chemical potentials, counted from the elements at 0 K, of −4.11 eV for Na, −0.53 eV for Ag and −1.80 eV for F, in equilibrium with solid NaF from the Materials Project, solid NaAgF₂ (structure by analogy) and solid Na₂AgF₄ from the Materials Project. The limit depends on how stable solid NaAgF₂ really is, for which only a predicted structure was used.", "In that growth, with the Fermi level at the valence-band top, the formation energies, in the order in which the donors would pin it, are 0.90 eV for the F vacancy (+), 3.09 eV for Ag on F (2+), 3.92 eV for Na on F (2+), 2.10 eV for interstitial Ag (+), 2.57 eV for interstitial Na (+) and 4.00 eV for Ag on F (+, spin 1/2). Around the F vacancy (+), its 4 nearest Na (at first 2.25 to 2.34 Å away) move about 0.15 Å outwards, and its 2 nearest Ag (at first 2.48 Å away) move about 0.05 Å inwards.", "n-type limit: 2.44 eV, counted from the conduction-band bottom into the gap. With the Fermi level there, the Na vacancy (−) costs nothing. This is with chemical potentials, counted from the elements at 0 K, of −3.97 eV for Na, −0.39 eV for Ag and −1.93 eV for F, in equilibrium with solid NaF from the Materials Project, solid NaAgF₂ (structure by analogy) and solid NaAg₄F₄ from our own calculations. The limit depends on how stable solid NaAgF₂ and solid NaAg₄F₄ really are, for which only a predicted structure was used.", "In that growth, with the Fermi level at the conduction-band bottom, the formation energies, in the order in which the acceptors would pin it, are −2.44 eV for the Na vacancy (−), −2.41 eV for the Ag vacancy (−), −3.13 eV for F on Na (2−), −2.69 eV for F on Ag (2−), −1.10 eV for interstitial F (−), −2.04 eV for F on Na (3−, spin 1/2), −1.23 eV for F on Ag (3−, spin 1/2), −0.68 eV for F on Na (4−), −0.43 eV for F on Ag (4−), 0.05 eV for F on Ag (−, spin 1/2), 1.65 eV for the F vacancy (−), 7.58 eV for Ag on F (4−), 5.97 eV for Ag on F (3−, spin 1/2), 4.67 eV for Ag on F (2−), 11.30 eV for Na on F (4−), 7.58 eV for Na on F (2−), 4.64 eV for Ag on F (−, spin 1/2) and 7.04 eV for Na on F (−, spin 1/2). Where a defect costs more at a greater charge, by these energies it never takes that charge with the Fermi level in the gap. For a lower form of Na on F (2−) there is only a rough estimate from PBEsol, by which it would pin the Fermi level later. Around the Na vacancy (−), its 6 nearest F (at first 2.30 to 2.37 Å away) move about 0.2 Å outwards.", "HSE06 often falls short in a gap this wide. DD-RSH-CAM, a hybrid whose exact exchange follows the crystal's screening in r²SCAN, puts the band edges 7.7 eV apart, by our DFT code and without spin–orbit coupling. With its edges in place of HSE06's, the same defects would give an n-type limit of 3.53 eV. That can't be trusted across so large a difference, but the limits from HSE06 are probably too hopeful.", "F on Na (2+), F on Na (+), F on Ag (2+), F on Ag (+), Na on F (4+), Na on F (3+), Ag on F (4+) and Ag on F (3+) are left out, since each doesn't hold that charge here, and takes electrons from the valence band or from distant atoms. Na on F (3−) is left out, since it doesn't hold that charge here, and gives electrons to the conduction band or to distant atoms. Whether a defect holds a charge was tested only in PBEsol or r²SCAN, so a state that is left out might be held with the Fermi level between r²SCAN's band edge and HSE06's. Ag on Na wasn't calculated, being neutral at the ions' usual charges. But such an added ion may take another charge, so a limit may be too hopeful. A hole or an electron in a wide orbital that is made of a band's own states is taken to move with that band's edge from r²SCAN to HSE06. The formation energies above include that change, which is 1.03 eV for F on Ag (−, spin 1/2), 0.46 eV for F on Ag (3−, spin 1/2) and 0.92 eV for Na on F (4−)."]}, "run_times": {"this_property": ["Our DFT code, r²SCAN single point (10 atoms, 80 k-points): 6 s on 4 vCPUs (Intel Xeon).", "Our DFT code, HSE06 single point with band energies (10 atoms, 100 k-points, bands at 1 k-point): 17 s on 16 vCPUs (AMD EPYC).", "Our DFT code, r²SCAN single point with band energies (10 atoms, 200 k-points, bands at 4 k-points): 12 s on 4 vCPUs (Intel Xeon).", "Our DFT code, r²SCAN DFPT Γ-point phonons, permittivity and Born charges with their ground state (10 atoms, 80 k-points, further k-points of its own for the field's response): 33 s on 16 vCPUs (Intel Xeon).", "pydefect, finite-size charge corrections, 120 runs: 1 to 3 s each on 4 vCPUs, summing to 4.1 min.", "Our DFT code, r²SCAN DFPT permittivity and Born charges with their ground state (10 atoms, 80 k-points, further k-points of its own for the field's response): 8 s on 16 vCPUs (AMD EPYC).", "Our DFT code, RPA@r²SCAN dielectric matrix at one q-point with its ground state (10 atoms, 9 k-points, 1,148 empty bands, 150 eV screening cutoff): 31 s on 16 vCPUs (Intel Xeon).", "Our DFT code, DD-RSH-CAM single point (10 atoms, 100 k-points): 47 s on 16 vCPUs (Intel Xeon).", "Our DFT code, DD-RSH-CAM's screened stand-in single point with band energies (10 atoms, 100 k-points, bands at 1 k-point): 50 s on 16 vCPUs (Intel Xeon).", "Its runs, timed or not, include those on the perfect crystal, and any on an element, but not those behind its hull of competing phases."]}}